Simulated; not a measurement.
{"formula": "PdInSn2", "space_group": "P2_1/m", "property": "Bader charges", "method": {"name": "r²SCAN, with Bader's analysis of the density", "program": "our DFT code", "known_error": "In our tests on over 100 crystals, our DFT code's and VASP's mean charges of an element differed by 0.01 e in the median, and by about 0.3 e at most, in perchlorates, where our DFT code's match a calculation with all the electrons."}, "notes": ["A Bader charge is not an oxidation state: in a salt it's usually smaller, and in an alloy it also counts how the atoms share the space.", "Our own script averages the atoms' charges, and gives any maximum of the density on a bond between two like atoms of a non-metal or metalloid to those atoms.", "Electrons between the atoms, as in an electride, count as an atom's unless the density has a maximum there.", "The values leave out spin–orbit coupling.", "The remaining notes are on the crystal's structure and ground state.", "r²SCAN puts grey tin, the reference for Sn, about 0.1 eV per atom too far below white tin, the metal (against the real difference in Mehl et al., arXiv:2010.07168). So a metal's formation energy can be about 0.1 eV too high for each Sn atom, as our fit to measured intermetallics also finds, with a wide scatter. That changes its energy above the hull only where elemental Sn is a competing phase."], "values": {"mean_charges_e": {"Pd": -0.73, "In": 0.38, "Sn": 0.17}, "mean_basin_volumes_Å3": {"Pd": 20.8, "In": 22.9, "Sn": 23.9}}, "structure": {"cell": {"a": 4.252, "b": 8.649, "c": 5.221, "beta": 107.59}, "sites": [["Pd", "2e", 0.2682, 0.25, 0.4603], ["In", "2e", 0.9458, 0.25, 0.8785], ["Sn", "4f", 0.3281, 0.5477, 0.7128]], "relaxed_in": "r²SCAN", "starting_structure": "a calculated one from the Alexandria database"}, "ground_state": {"method": "r²SCAN", "program": "our DFT code", "energy_above_hull_meV_per_atom": 135, "magnetic_order": "none"}, "run_times": {"this_property": ["Our DFT code, r²SCAN single point with Bader charges (8 atoms, 480 k-points): 14 s on 16 vCPUs (Intel Xeon)."]}}